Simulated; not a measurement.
{"formula": "La6C2O3N", "space_group": "C2/m", "property": "electric field gradients and quadrupole couplings", "method": {"name": "r²SCAN", "program": "dft", "known_error": "In our tests on 74 crystals, 83 quadrupole couplings of various elements lay typically 10% from the measured ones, and within 25% four times in five, though small ones can be far off."}, "notes": ["The gradients are for atoms at rest. Vzz is the tensor's principal value of largest size. A coupling is the size of eQVzz/h, for the isotope's tabulated quadrupole moment Q (Stone, IAEA, INDC(NDS)-0833, 2021). A site's number counts its element's sites in the structure's order."], "caution": "Some of these results are doubtful; see the notes after them.", "values": {"sites": {"La1": {"Vzz_1e21_V_per_m2": -4.51, "asymmetry": 0.92, "isotope": "139La", "quadrupole_coupling_size_MHz": 22.5, "highest_NQR_line_MHz": 4.37}, "La2": {"Vzz_1e21_V_per_m2": -3.91, "asymmetry": 0.83, "isotope": "139La", "quadrupole_coupling_size_MHz": 19.5, "highest_NQR_line_MHz": 3.87}, "C": {"Vzz_1e21_V_per_m2": 0.14, "asymmetry": 0.04}, "O1": {"Vzz_1e21_V_per_m2": -0.52, "asymmetry": 0.94, "isotope": "17O", "quadrupole_coupling_size_MHz": 0.323, "highest_NQR_line_MHz": 0.086}, "O2": {"Vzz_1e21_V_per_m2": -0.48, "asymmetry": 0.48, "isotope": "17O", "quadrupole_coupling_size_MHz": 0.294, "highest_NQR_line_MHz": 0.085}, "N": {"Vzz_1e21_V_per_m2": 0.41, "asymmetry": 0.12, "Vzz_axis": "at 60° to its shortest bond (to La)", "isotope": "14N", "quadrupole_coupling_size_MHz": 0.203, "highest_NQR_line_MHz": 0.158}}}, "structure": {"cell": {"a": 6.522, "b": 11.305, "c": 6.471, "beta": 109.68}, "sites": [["La", "4i", 0.2505, 0, 0.2446], ["La", "8j", 0.2483, 0.3343, 0.2472], ["C", "4g", 0, 0.1657, 0], ["O", "2c", 0, 0, 0.5], ["O", "4h", 0, 0.3291, 0.5], ["N", "2b", 0, 0.5, 0]], "relaxed_in": "r²SCAN", "starting_structure": "a calculated one from the Alexandria database"}, "ground_state": {"method": "r²SCAN", "program": "dft", "energy_above_hull_meV_per_atom": 29, "magnetic_order": "none"}, "notes_on_the_results": {"notes": ["By Löwdin's projections, N's p orbital along the axis of Vzz holds 1.38 electrons, and the two across it 1.38 each on average. These counts move charge from anions to cations, so they compare only between sites with like neighbours, and to about 0.03 electron. In our tests an imbalance of under 0.2 electron followed the gradient poorly.", "At La1, La2, C, O1 and O2, a coarser mesh of k-points may change the gradient by up to a quarter, or by 0.04 × 10²¹ V/m² where it is small.", "Where the asymmetry is near 1, Vzz's sign and axis say little."]}, "run_times": {"this_property": ["r²SCAN single point with electric field gradients, 2 runs (12 atoms): 11 s (432 k-points) and 22 s (840 k-points) on 16 vCPUs (AMD EPYC).", "r²SCAN single point (12 atoms, 432 k-points): 19 s on 16 vCPUs (AMD EPYC).", "Together these used 14 vCPU-minutes."]}}